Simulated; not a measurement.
{"formula": "NaLuS2", "space_group": "R-3m", "property": "point defect", "of": {"defect": "Na on Lu's site"}, "method": {"name": "DD-RSH-CAM supercell at one k-point, with the atoms held where r²SCAN left them after a search in PBEsol, and corrected for its size", "program": "VASP 6.6.1, with our DFT code for the band gap and the permittivities, and pydefect 0.10.1 for the correction"}, "notes": ["Charges from 0 to −2 were calculated, in a supercell of 48 atoms whose images lie 10.4 Å apart. There, at one mean-value k-point, away from Γ, VASP relaxed nine defect structures with PBEsol, and then, with r²SCAN, the best at each charge that the defect held. A relaxation stops, often at its first step in the second functional, once it is predicted to gain under 4 meV more in the first or 8 meV in the second, and that gain is counted. One that runs out of steps may have up to 50 meV left. The size correction (after Kumagai and Oba) uses a static permittivity of 8.2 to 14.1 by axis.", "This Na has no valence electron left to give once the defect's charge is −2, so at 0 the further holes are on the host's atoms. Only the nearest neighbours are listed, so longer bonds may be left out.", "The remaining notes are on the crystal's structure and ground state.", "The gap in r²SCAN is typically 20 to 30% too narrow, by our tests."], "caution": "Some of these results are doubtful; see the notes after them.", "structure": {"cell": {"a": 3.886, "c": 19.825}, "sites": [["Na", "3a", 0, 0, 0], ["Lu", "3b", 0, 0, 0.5], ["S", "6c", 0, 0, 0.2414]], "relaxed_in": "r²SCAN", "starting_structure": "a measured one from the Crystallography Open Database"}, "values": {"host_band_gap_eV": 4.01, "stable_charges": [0, -2], "further_charges_may_be_stable": true, "transition_levels": [{"charges": "0/-2", "above_valence_band_eV": 1.07, "below_conduction_band_eV": 2.94}]}, "ground_state": {"method": "r²SCAN", "program": "our DFT code", "energy_above_hull_meV_per_atom": 0, "magnetic_order": "none"}, "notes_on_the_results": {"notes": ["VASP then ran DD-RSH-CAM on three of the defect's structures and on the perfect cell, with the atoms held. Those are the states that were stable in r²SCAN or might become so, and the hybrid hasn't tested any other charge. The valence-band top is the perfect cell's highest level, moved by r²SCAN's step from its k-point to the true top, and the gap of 4.0 eV is DD-RSH-CAM's by our DFT code. DD-RSH-CAM's share of exact exchange falls from 100% at short range to 21% at long range, which is the inverse of the crystal's electronic permittivity, and is half way between at 0.4 Å.", "As the Fermi level rises through the gap, the defect's charge goes from 0 to −2. (0/−2) lies 1.07 eV above the valence-band top and 2.94 eV below the conduction-band bottom. It takes more than one electron at once (negative U), and there the charge −1 lies 0.23 eV higher. No positive state was found to be stable in the gap.", "Counting from the valence-band top, the study from r²SCAN's energies, in HSE06's gap of 3.3 eV, has (0/−1) unsettled at 0.25 eV; (−1/−2) at 0.80 eV. That puts (−1/−2) 2.48 eV below HSE06's conduction-band bottom. That study's energy at a charge of −1 isn't plain r²SCAN's, whose self-interaction tends to spread a carrier. The trapped hole's energy is taken from its orbital, as calculated in the same structure without that carrier.", "At a charge of −2, it has 6 S at 2.82 Å, where Lu had 6 S at 2.69 Å. At a charge of 0, it has 6 S at 2.60 to 2.90 Å, where Lu had 6 S at 2.69 Å, and lies 0.5 Å off the site, and 2 S atoms have moved 0.8 Å towards the defect's site, and two S have formed a bond of 2.16 Å.", "With self-interaction taken out, the study in r²SCAN traps a hole 0.80 eV from the valence-band top, at a charge of −1. Methods can differ by half an eV or more on such a carrier, even on one structure.", "No run was made at a positive charge, since the search stops where PBEsol shows no level of the defect's own for more holes, so such a state isn't ruled out."], "on_the_method": {"known_error": "This sort of defect wasn't checked systematically, but donors' levels deeper than 0.1 eV were 0.4 eV from measured ones on average, and anion vacancies' 0.2 eV."}}, "run_times": {"this_property": ["Our DFT code, r²SCAN DFPT permittivity and Born charges with their ground state (4 atoms, 108 k-points, further k-points of its own for the field's response): 9 s on 4 vCPUs (AMD EPYC).", "Our DFT code, RPA@r²SCAN dielectric matrix at one q-point with its ground state (4 atoms, 4 k-points, 776 empty bands, 150 eV screening cutoff): 4 s on 4 vCPUs (AMD EPYC).", "Our DFT code, DD-RSH-CAM single point (4 atoms, 108 k-points): 27 s on 16 vCPUs (AMD EPYC).", "Our DFT code, r²SCAN single point (4 atoms, 108 k-points): 4 s on 4 vCPUs (Intel Xeon).", "Our DFT code, HSE06 single point (4 atoms, 108 k-points): 8 s on 16 vCPUs (AMD EPYC).", "Our DFT code, r²SCAN single point with band energies (4 atoms, 256 k-points, bands at 4 k-points): 8 s on 4 vCPUs (Intel Xeon).", "Our DFT code, r²SCAN DFPT Γ-point phonons, permittivity and Born charges with their ground state (4 atoms, 108 k-points, further k-points of its own for the field's response): 42 s on 4 vCPUs (Intel Xeon).", "pydefect, finite-size charge corrections, 15 runs: 2 to 5 s each on 4 vCPUs, summing to 46 s.", "Its runs, timed or not, include those on the perfect crystal, and the semilocal search for the defect's structures."]}}